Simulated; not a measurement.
{"series": "Capture at the (0/-1) level of defects on a site of Ge in quartz-type GeO₂", "what_changes": "the atom that is put in", "about": "These values are gathered from the members' own records, and the series may have further members that aren't given here. A pair of members is compared in the methods that have both. The methods disagree on it if two put it in opposite orders, each by more than any stated margin, and it's otherwise too close to tell if one is within that margin. Signs are counted likewise. A percentage is null where the mean size is within the margin. Agreement between methods doesn't show that they're right.", "quantities": [{"quantity": "the level above the valence band, in eV", "methods_and_checks": ["DFT, in supercells of 120 to 224 sites, with the screened hybrid HSE06, r²SCAN with 1/ε∞ of exact exchange (DD-r²SCAN), the middle-range hybrid HISS and plain r²SCAN. Each has its own band edges and its own curves, along the line between the two charges' minima. A small v is a vacancy. HSE06's levels passed their lab check, missing 55 measured ones, mostly in Si, Ge and GaN, by 0.13 eV on average (10% of the gap), while HISS's and r²SCAN's failed it. HSE06's differences within a host missed by 0.14 eV, nearly their own mean size, its only three in oxides were about 0.4 eV too shallow, and no gate oxide or silicon nitride was checked."], "members": [{"member": "B_Ge", "note": "Its own record has further notes.", "HSE06": 2.04, "DD-r²SCAN": 3.49, "HISS": 2.81, "r²SCAN": 1.15}, {"member": "Al_Ge", "note": "Its own record has further notes.", "HSE06": 1.47, "DD-r²SCAN": 2.76, "HISS": 2.12, "r²SCAN": 0.84}, {"member": "P_Ge", "note": "0 is never the stable charge.", "HSE06": 4.25, "DD-r²SCAN": 5.65, "HISS": 5.08, "r²SCAN": 3.29}, {"member": "Y_Ge", "note": "Its own record has further notes. The search for starts, in HSE06 or r²SCAN, met a state well under its own lowest Y_Ge(0), at this charge or another, in which the host had rearranged further or another defect had formed. That state wasn't taken as a start.", "HSE06": 1.78, "DD-r²SCAN": 3.15, "HISS": 2.51, "r²SCAN": 0.98}], "agreement": {"margin": 0.03, "all methods": {"on_each_member's_sign": {"agree": 4, "disagree": 0}, "on_each_pair's_order": {"agree": 6, "disagree": 0}}, "DD-r²SCAN against HSE06": {"on_each_member's_sign": {"agree": 4, "disagree": 0}, "on_each_pair's_order": {"agree": 6, "disagree": 0}, "mean_difference": 1.38, "mean_absolute_difference_as_percent_of_the_mean_size": 57.8, "mean_absolute_difference_in_changes_between_members_as_percent_of_their_mean_size": 5.9}, "HISS against HSE06": {"on_each_member's_sign": {"agree": 4, "disagree": 0}, "on_each_pair's_order": {"agree": 6, "disagree": 0}, "mean_difference": 0.745, "mean_absolute_difference_as_percent_of_the_mean_size": 31.2, "mean_absolute_difference_in_changes_between_members_as_percent_of_their_mean_size": 6.7}, "r²SCAN against HSE06": {"on_each_member's_sign": {"agree": 4, "disagree": 0}, "on_each_pair's_order": {"agree": 6, "disagree": 0}, "mean_difference": -0.82, "mean_absolute_difference_as_percent_of_the_mean_size": 34.4, "mean_absolute_difference_in_changes_between_members_as_percent_of_their_mean_size": 12.6}}}, {"quantity": "the mean of the two charges' relaxation energies, in eV", "methods_and_checks": ["DFT, in supercells of 120 to 224 sites, with the screened hybrid HSE06, r²SCAN with 1/ε∞ of exact exchange (DD-r²SCAN), the middle-range hybrid HISS and plain r²SCAN. Each has its own band edges and its own curves, along the line between the two charges' minima. A small v is a vacancy. These missed their lab check: 20 in HSE06, mostly in GaN, were too large by 0.17 eV on average (53% of their mean), as an offset and not a factor, though changes within a host were good to 28%."], "members": [{"member": "B_Ge", "note": "Its own record has further notes.", "HSE06": 1.67, "DD-r²SCAN": 2.0, "HISS": 1.99, "r²SCAN": 1.37}, {"member": "Al_Ge", "note": "Its own record has further notes. r²SCAN's rests on an extended curve.", "DD-r²SCAN": 1.46, "HISS": 1.45, "r²SCAN": 0.61}, {"member": "P_Ge", "note": "0 is never the stable charge.", "HSE06": 1.26, "HISS": 1.41, "r²SCAN": 1.13}, {"member": "Y_Ge", "note": "Its own record has further notes.", "HSE06": 1.51, "DD-r²SCAN": 1.84, "HISS": 1.83, "r²SCAN": 1.02}]}, {"quantity": "the classical barrier to capturing an electron, in eV, where the level is in the gap and the curves give one under 2.5", "methods_and_checks": ["DFT, in supercells of 120 to 224 sites, with the screened hybrid HSE06, r²SCAN with 1/ε∞ of exact exchange (DD-r²SCAN), the middle-range hybrid HISS and plain r²SCAN. Each has its own band edges and its own curves, along the line between the two charges' minima. A small v is a vacancy. These missed their lab check: half of 16 in HSE06 were 0.12 to 2.3 eV where the measured activation energy is under 0.09, so a high one doesn't show that the real capture is slow."], "members": [{"member": "B_Ge", "note": "Its own record has further notes. DD-r²SCAN's rests on an extended curve."}, {"member": "Al_Ge", "note": "Its own record has further notes."}, {"member": "P_Ge", "note": "0 is never the stable charge.", "HSE06": 0.0, "HISS": 0.03, "r²SCAN": 0.01}, {"member": "Y_Ge", "note": "Its own record has further notes."}]}, {"quantity": "the classical barrier to capturing a hole, in eV, where the level is in the gap and the curves give one under 2.5", "methods_and_checks": ["DFT, in supercells of 120 to 224 sites, with the screened hybrid HSE06, r²SCAN with 1/ε∞ of exact exchange (DD-r²SCAN), the middle-range hybrid HISS and plain r²SCAN. Each has its own band edges and its own curves, along the line between the two charges' minima. A small v is a vacancy. These missed their lab check: half of 16 in HSE06 were 0.12 to 2.3 eV where the measured activation energy is under 0.09, so a high one doesn't show that the real capture is slow."], "members": [{"member": "B_Ge", "note": "Its own record has further notes. HSE06's is not found, as the level stops moving."}, {"member": "Al_Ge", "note": "Its own record has further notes. r²SCAN's rests on an extended curve. In HSE06 the carrier moves to other atoms on the way to the valence band, and the curves follow it.", "r²SCAN": 0.05}, {"member": "P_Ge", "note": "0 is never the stable charge. r²SCAN's rests on an extended curve."}, {"member": "Y_Ge", "note": "Its own record has further notes. HSE06's is 0.1 to 0.4, by where the extension begins. DD-r²SCAN's, HISS's and r²SCAN's rest on an extended curve. In HSE06 the range of the hole's barrier includes an extension from a point at which two orbitals seem to mix, which tends to be too high."}]}]}